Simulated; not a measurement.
{"series": "on β-Si₃N₄(0001) with 6.0 NH₂ and 6.0 NH per nm²: first AlL₃ binds at N–H and loses L as HL; and in this step the grafted group loses L as HL to another N–H", "what_changes": "the ligand L", "about": "These values are gathered from the members' own records, and the series may have further members that aren't given here. A pair of members is compared in the methods that have both. The methods disagree on it if two put it in opposite orders, each by more than any stated margin, and it's otherwise too close to tell if one is within that margin. Signs are counted likewise. A percentage is null where the mean size is within the margin. Agreement between methods doesn't show that they're right.", "quantities": [{"quantity": "the barrier from the lowest earlier minimum on the surface to the saddle, in eV", "methods_and_checks": ["Plane-wave PAW DFT on slabs in VASP 6.6.1, with no zero-point terms. A learned potential proposed the structures, r²SCAN+rVV10 converged them, and any other method is a single point on those. This sort of step missed our check against measurements. Against 4 measured apparent activation energies, of silanes with silica's OH and of water with Al–CH₃, with zero-point terms added, r²SCAN+rVV10 was off by 0.27 eV on average (31% of their mean size), and too low in 2. On the same structures the error was 0.26 eV (30%) in HSE06-D3(BJ), 0.28 eV (33%) in rev-vdW-DF2, 0.48 eV (56%) in RPBE. Of 5 differences over 0.3 eV between those cases, r²SCAN+rVV10 had the right sign in 3, and was off by 0.45 eV (55%) on average. One reference was measured in supercritical CO₂, and one is our slope through two measured rates. No barrier of a metal precursor, or on a nitride, was checked. As a rough test of energies, one molecule's ligand exchanges in r²SCAN+rVV10 released this share of a whole cycle's measured heat, which includes the film's condensation: 72% for Al₂O₃. These checks, and any counts of repeated searches, are from calculations in our DFT code, another code. On our DFT code's structures for 81 cases, VASP's barriers and energies differed from that code's by a mean 0.016 eV in r²SCAN+rVV10 (1.4% of their mean size), by 0.009 eV or less in HSE06-D3(BJ) and RPBE (under 1%), and by 0.031 eV in rev-vdW-DF2 (3%). In the 38 quickest of 64 cases that were repeated whole, r²SCAN+rVV10's values differed by a median 0.013 eV (1%). But three of those searches ended with another path or site, and had values up to fourfold, or 1.5 eV, apart. RPBE has no dispersion term, so can put a state that dispersion binds, as it does a large adsorbed molecule, far too high. The methods' agreement is therefore also counted without it. A value “on a cluster” is a hybrid's on the slab, corrected to the named method on a cluster that is cut from it, and so isn't independent of that hybrid's."], "members": [{"member": "Cl", "note": "Its own record lists a doubt. Its saddle is very loose, or another motion's.", "r²SCAN+rVV10": 1.17, "HSE06-D3(BJ)": 1.16, "rev-vdW-DF2": 1.1, "RPBE": 0.83, "ωB97M-V on a cluster": 1.19}, {"member": "Me", "note": "Its own record lists a doubt. Its path starts with a bond already parted, so its barrier may be only a later part's.", "r²SCAN+rVV10": 0.58, "HSE06-D3(BJ)": 0.63, "rev-vdW-DF2": 0.56, "RPBE": 0.54, "ωB97M-V on a cluster": 0.8}], "agreement": {"margin": 0.03, "all methods but RPBE and ωB97M-V on a cluster": {"on_each_member's_sign": {"agree": 2, "disagree": 0}, "on_each_pair's_order": {"agree": 1, "disagree": 0}}, "all methods": {"on_each_member's_sign": {"agree": 2, "disagree": 0}, "on_each_pair's_order": {"agree": 1, "disagree": 0}}, "HSE06-D3(BJ) against r²SCAN+rVV10": {"on_each_member's_sign": {"agree": 2, "disagree": 0}, "on_each_pair's_order": {"agree": 1, "disagree": 0}, "mean_difference": 0.02, "mean_absolute_difference_as_percent_of_the_mean_size": 3.4, "mean_absolute_difference_in_changes_between_members_as_percent_of_their_mean_size": 10.2}, "rev-vdW-DF2 against r²SCAN+rVV10": {"on_each_member's_sign": {"agree": 2, "disagree": 0}, "on_each_pair's_order": {"agree": 1, "disagree": 0}, "mean_difference": -0.045, "mean_absolute_difference_as_percent_of_the_mean_size": 5.1, "mean_absolute_difference_in_changes_between_members_as_percent_of_their_mean_size": 8.5}, "RPBE against r²SCAN+rVV10": {"on_each_member's_sign": {"agree": 2, "disagree": 0}, "on_each_pair's_order": {"agree": 1, "disagree": 0}, "mean_difference": -0.19, "mean_absolute_difference_as_percent_of_the_mean_size": 21.7, "mean_absolute_difference_in_changes_between_members_as_percent_of_their_mean_size": 50.8}, "ωB97M-V on a cluster against r²SCAN+rVV10": {"on_each_member's_sign": {"agree": 2, "disagree": 0}, "on_each_pair's_order": {"agree": 1, "disagree": 0}, "mean_difference": 0.12, "mean_absolute_difference_as_percent_of_the_mean_size": 13.7, "mean_absolute_difference_in_changes_between_members_as_percent_of_their_mean_size": 33.9}}}, {"quantity": "the largest rise on the whole way from the reactants to the products, any desorption included, in eV", "methods_and_checks": ["Plane-wave PAW DFT on slabs in VASP 6.6.1, with no zero-point terms. A learned potential proposed the structures, r²SCAN+rVV10 converged them, and any other method is a single point on those. This sort of step missed our check against measurements. Against 4 measured apparent activation energies, of silanes with silica's OH and of water with Al–CH₃, with zero-point terms added, r²SCAN+rVV10 was off by 0.27 eV on average (31% of their mean size), and too low in 2. On the same structures the error was 0.26 eV (30%) in HSE06-D3(BJ), 0.28 eV (33%) in rev-vdW-DF2, 0.48 eV (56%) in RPBE. Of 5 differences over 0.3 eV between those cases, r²SCAN+rVV10 had the right sign in 3, and was off by 0.45 eV (55%) on average. One reference was measured in supercritical CO₂, and one is our slope through two measured rates. No barrier of a metal precursor, or on a nitride, was checked. As a rough test of energies, one molecule's ligand exchanges in r²SCAN+rVV10 released this share of a whole cycle's measured heat, which includes the film's condensation: 72% for Al₂O₃. These checks, and any counts of repeated searches, are from calculations in our DFT code, another code. On our DFT code's structures for 81 cases, VASP's barriers and energies differed from that code's by a mean 0.016 eV in r²SCAN+rVV10 (1.4% of their mean size), by 0.009 eV or less in HSE06-D3(BJ) and RPBE (under 1%), and by 0.031 eV in rev-vdW-DF2 (3%). In the 38 quickest of 64 cases that were repeated whole, r²SCAN+rVV10's values differed by a median 0.013 eV (1%). But three of those searches ended with another path or site, and had values up to fourfold, or 1.5 eV, apart. RPBE has no dispersion term, so can put a state that dispersion binds, as it does a large adsorbed molecule, far too high. The methods' agreement is therefore also counted without it. A value “on a cluster” is a hybrid's on the slab, corrected to the named method on a cluster that is cut from it, and so isn't independent of that hybrid's."], "members": [{"member": "Cl", "note": "Its own record lists a doubt.", "r²SCAN+rVV10": 1.51, "HSE06-D3(BJ)": 1.49, "rev-vdW-DF2": 1.4, "RPBE": 0.83, "ωB97M-V on a cluster": 1.5}, {"member": "Me", "note": "Its own record lists a doubt. Its path starts with a bond already parted, so its barrier may be only a later part's.", "r²SCAN+rVV10": 0.58, "HSE06-D3(BJ)": 0.63, "rev-vdW-DF2": 0.56, "RPBE": 0.54, "ωB97M-V on a cluster": 0.8}], "agreement": {"margin": 0.03, "all methods but RPBE and ωB97M-V on a cluster": {"on_each_member's_sign": {"agree": 2, "disagree": 0}, "on_each_pair's_order": {"agree": 1, "disagree": 0}}, "all methods": {"on_each_member's_sign": {"agree": 2, "disagree": 0}, "on_each_pair's_order": {"agree": 1, "disagree": 0}}, "HSE06-D3(BJ) against r²SCAN+rVV10": {"on_each_member's_sign": {"agree": 2, "disagree": 0}, "on_each_pair's_order": {"agree": 1, "disagree": 0}, "mean_difference": 0.015, "mean_absolute_difference_as_percent_of_the_mean_size": 3.3, "mean_absolute_difference_in_changes_between_members_as_percent_of_their_mean_size": 7.5}, "rev-vdW-DF2 against r²SCAN+rVV10": {"on_each_member's_sign": {"agree": 2, "disagree": 0}, "on_each_pair's_order": {"agree": 1, "disagree": 0}, "mean_difference": -0.065, "mean_absolute_difference_as_percent_of_the_mean_size": 6.2, "mean_absolute_difference_in_changes_between_members_as_percent_of_their_mean_size": 9.7}, "RPBE against r²SCAN+rVV10": {"on_each_member's_sign": {"agree": 2, "disagree": 0}, "on_each_pair's_order": {"agree": 1, "disagree": 0}, "mean_difference": -0.36, "mean_absolute_difference_as_percent_of_the_mean_size": 34.4, "mean_absolute_difference_in_changes_between_members_as_percent_of_their_mean_size": 68.8}, "ωB97M-V on a cluster against r²SCAN+rVV10": {"on_each_member's_sign": {"agree": 2, "disagree": 0}, "on_each_pair's_order": {"agree": 1, "disagree": 0}, "mean_difference": 0.105, "mean_absolute_difference_as_percent_of_the_mean_size": 11.0, "mean_absolute_difference_in_changes_between_members_as_percent_of_their_mean_size": 24.7}}}, {"quantity": "the reaction energy, in eV", "methods_and_checks": ["Plane-wave PAW DFT on slabs in VASP 6.6.1, with no zero-point terms. A learned potential proposed the structures, r²SCAN+rVV10 converged them, and any other method is a single point on those. This sort of step missed our check against measurements. Against 4 measured apparent activation energies, of silanes with silica's OH and of water with Al–CH₃, with zero-point terms added, r²SCAN+rVV10 was off by 0.27 eV on average (31% of their mean size), and too low in 2. On the same structures the error was 0.26 eV (30%) in HSE06-D3(BJ), 0.28 eV (33%) in rev-vdW-DF2, 0.48 eV (56%) in RPBE. Of 5 differences over 0.3 eV between those cases, r²SCAN+rVV10 had the right sign in 3, and was off by 0.45 eV (55%) on average. One reference was measured in supercritical CO₂, and one is our slope through two measured rates. No barrier of a metal precursor, or on a nitride, was checked. As a rough test of energies, one molecule's ligand exchanges in r²SCAN+rVV10 released this share of a whole cycle's measured heat, which includes the film's condensation: 72% for Al₂O₃. These checks, and any counts of repeated searches, are from calculations in our DFT code, another code. On our DFT code's structures for 81 cases, VASP's barriers and energies differed from that code's by a mean 0.016 eV in r²SCAN+rVV10 (1.4% of their mean size), by 0.009 eV or less in HSE06-D3(BJ) and RPBE (under 1%), and by 0.031 eV in rev-vdW-DF2 (3%). In the 38 quickest of 64 cases that were repeated whole, r²SCAN+rVV10's values differed by a median 0.013 eV (1%). But three of those searches ended with another path or site, and had values up to fourfold, or 1.5 eV, apart. RPBE has no dispersion term, so can put a state that dispersion binds, as it does a large adsorbed molecule, far too high. The methods' agreement is therefore also counted without it. A value “on a cluster” is a hybrid's on the slab, corrected to the named method on a cluster that is cut from it, and so isn't independent of that hybrid's."], "members": [{"member": "Cl", "note": "Its own record lists a doubt.", "r²SCAN+rVV10": 1.51, "HSE06-D3(BJ)": 1.49, "rev-vdW-DF2": 1.4, "RPBE": 0.69, "ωB97M-V on a cluster": 1.5}, {"member": "Me", "note": "Its own record lists a doubt. Its path starts with a bond already parted, so its barrier may be only a later part's.", "r²SCAN+rVV10": -0.89, "HSE06-D3(BJ)": -0.87, "rev-vdW-DF2": -0.91, "RPBE": -1.6, "ωB97M-V on a cluster": -0.83}], "agreement": {"margin": 0.03, "all methods but RPBE and ωB97M-V on a cluster": {"on_each_member's_sign": {"agree": 2, "disagree": 0}, "on_each_pair's_order": {"agree": 1, "disagree": 0}}, "all methods": {"on_each_member's_sign": {"agree": 2, "disagree": 0}, "on_each_pair's_order": {"agree": 1, "disagree": 0}}, "HSE06-D3(BJ) against r²SCAN+rVV10": {"on_each_member's_sign": {"agree": 2, "disagree": 0}, "on_each_pair's_order": {"agree": 1, "disagree": 0}, "mean_difference": 0.0, "mean_absolute_difference_as_percent_of_the_mean_size": 1.7, "mean_absolute_difference_in_changes_between_members_as_percent_of_their_mean_size": 1.7}, "rev-vdW-DF2 against r²SCAN+rVV10": {"on_each_member's_sign": {"agree": 2, "disagree": 0}, "on_each_pair's_order": {"agree": 1, "disagree": 0}, "mean_difference": -0.065, "mean_absolute_difference_as_percent_of_the_mean_size": 5.4, "mean_absolute_difference_in_changes_between_members_as_percent_of_their_mean_size": 3.8}, "RPBE against r²SCAN+rVV10": {"on_each_member's_sign": {"agree": 2, "disagree": 0}, "on_each_pair's_order": {"agree": 1, "disagree": 0}, "mean_difference": -0.765, "mean_absolute_difference_as_percent_of_the_mean_size": 63.8, "mean_absolute_difference_in_changes_between_members_as_percent_of_their_mean_size": 4.6}, "ωB97M-V on a cluster against r²SCAN+rVV10": {"on_each_member's_sign": {"agree": 2, "disagree": 0}, "on_each_pair's_order": {"agree": 1, "disagree": 0}, "mean_difference": 0.025, "mean_absolute_difference_as_percent_of_the_mean_size": 2.9, "mean_absolute_difference_in_changes_between_members_as_percent_of_their_mean_size": 2.9}}}]}